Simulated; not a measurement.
{"material": "amorphous Ti₀.₆Sr₀.₄O₁.₆ on Si", "family": "amorphous insulators on silicon, germanium and other cubic channels", "design": {"channel": "Si", "host": "Ti", "guest": "Sr", "share": 0.4, "nitrogen": 0}, "what": "one periodic stack of amorphous Ti₀.₆Sr₀.₄O₁.₆ and Si(001), with two interfaces", "formula": "Sr18Ti27O88Si88", "method": "A stack is periodic, with two abrupt interfaces on Si(001), and has no native oxide, interlayer, hydrogen or fixed charge. The insulator has just enough extra anions to take the electrons of the faces' cut bonds. The insulator was melted and quenched between the faces by the learned potential PET-MAD, with every mass set to 25 u, under restraints that keep the channel whole, its back bonds free of anions, the anions apart and the film unpolarised. Then r²SCAN relaxed it for up to about eight steps at one k-point, with the channel's inner planes held, and lined up the two sides by the potentials at their atoms. The insulator's edges are medians over 6 cells of the glass alone, which PET-MAD quenched and r²SCAN relaxed. They are from PBE0 with 1/ε∞ of exact exchange, in one snapshot of PET-MAD's zero-point and 300 K vibrations. The channel's edges are HSE06's at r²SCAN's lattice, with the valence edge raised as spin–orbit coupling raises r²SCAN's. The code is our DFT code, but for the channel's lattice and spin–orbit shift and the glass's ε∞, which are VASP's.", "check_against_measurements": {"summary": "This method failed its check, against internal photoemission from one group on 12 channels and photoemission from seven groups on silicon. Between channels, a change in the insulator's conduction edge over the channel's valence edge was 0.68 eV off (root mean square), where 0.5 was allowed and predicting no change gives 0.70. A change of insulator was 0.69 eV off for electrons, against 0.64, and 0.87 for holes, against 0.92. Without silica, both were about twice as far off as predicting no change. Against internal photoemission, the conduction edges of insulators other than silica lay 0.5 eV too low on silicon, on average, and 0.5 eV too high on germanium. Barriers for holes were 0.7 eV too high on average, and Al₂O₃'s and HfO₂'s on silicon 0.9 to 2.3 eV too high. Nine of the alloy channels weren't compared, SiGe among them. The channel's gap, which the barrier for electrons subtracts, is unchecked, as are the density, the permittivity and the bonds.", "properties": {}}, "caveats": ["The potential feels no long-range field, and it sets where the ions near the interface end up, and so the interface's dipole. Melting eight pairs again in r²SCAN moved their mean barriers by up to 0.7 eV, and the standard errors leave that out.", "A stack has a gap if r²SCAN gives it over 0.3 eV at its one k-point. The others are averaged in, and the mean is unsound if they are the majority.", "By our own rule, a cell is partly crystallised if its cations' strongest Bragg peak is over half a perfect crystal's. Glassy ones have 0.15 to 0.4 of it, and some lie between.", "The hybrid's gaps of these glasses can miss those of real films by about 2 eV either way. Silica's is 9.9 eV against a measured 8.9 (Afanas'ev and Stesmans, 2000)."], "against_photoemission": "This very pair wasn't compared. In the check's TiO₂ on Si, the barrier for holes is 1.13 eV above one group's measured value. This design may miss by another amount.", "this_stack": {"electron_barrier_ev": 0.831, "hole_barrier_ev": 3.669, "r2scan_gap_at_one_k_point_ev": 0.68}, "mean_of_all_stacks": {"electron_barrier_ev": 0.91, "hole_barrier_ev": 3.591, "percent_with_a_gap": 90.0}, "partly_crystallised": false, "strongest_bragg_peak_of_the_cations": 0.201, "mean_atom_of_the_channel_faces": {"bonds_to_insulator_anions": 2.062, "bonds_to_insulator_cations": 0.0, "bonds_along_the_face": 0.0, "share_with_under_four_bonds": 0.0}, "largest_force_left_ev_angstrom": 0.049, "quench_ps": 13.8, "structure_from_learned_potential": {"lattice_angstrom": [[10.88, 0.0, 0.0], [0.0, 10.88, 0.0], [0.0, 0.0, 32.833]], "sites_fractional": [["Si", 0.9913, 0.9986, 0.4194], ["Si", 0.2739, 0.2919, 0.4116], ["Si", 0.0329, 0.5132, 0.4098], ["Si", 0.2399, 0.7253, 0.4165], ["Si", 0.5251, 0.0344, 0.418], ["Si", 0.7508, 0.2202, 0.4142], ["Si", 0.5009, 0.4988, 0.4186], ["Si", 0.7186, 0.7326, 0.4144], ["Si", 0.1278, 0.3739, 0.3668], ["Si", 0.3795, 0.1332, 0.3756], ["Si", 0.1278, 0.8766, 0.3785], ["Si", 0.3833, 0.6256, 0.3734], ["Si", 0.632, 0.3721, 0.3777], ["Si", 0.8766, 0.1112, 0.3704], ["Si", 0.6192, 0.8814, 0.3742], ["Si", 0.876, 0.6288, 0.3757], ["Si", 0.9965, 0.2456, 0.3305], ["Si", 0.2518, 0.0017, 0.3347], ["Si", 0.0035, 0.7542, 0.3338], ["Si", 0.2561, 0.5053, 0.3301], ["Si", 0.5042, 0.2543, 0.3328], ["Si", 0.7471, 0.9949, 0.3304], ["Si", 0.5, 0.7536, 0.3316], ["Si", 0.7518, 0.4993, 0.3337], ["Si", 0.125, 0.125, 0.2899], ["Si", 0.375, 0.375, 0.2899], ["Si", 0.125, 0.625, 0.2899], ["Si", 0.375, 0.875, 0.2899], ["Si", 0.625, 0.125, 0.2899], ["Si", 0.875, 0.375, 0.2899], ["Si", 0.625, 0.625, 0.2899], ["Si", 0.875, 0.875, 0.2899], ["Si", 0.0, 0.0, 0.2485], ["Si", 0.25, 0.25, 0.2485], ["Si", 0.0, 0.5, 0.2485], ["Si", 0.25, 0.75, 0.2485], ["Si", 0.5, 0.0, 0.2485], ["Si", 0.75, 0.25, 0.2485], ["Si", 0.5, 0.5, 0.2485], ["Si", 0.75, 0.75, 0.2485], ["Si", 0.125, 0.375, 0.2071], ["Si", 0.375, 0.125, 0.2071], ["Si", 0.125, 0.875, 0.2071], ["Si", 0.375, 0.625, 0.2071], ["Si", 0.625, 0.375, 0.2071], ["Si", 0.875, 0.125, 0.2071], ["Si", 0.625, 0.875, 0.2071], ["Si", 0.875, 0.625, 0.2071], ["Si", 0.0, 0.25, 0.1657], ["Si", 0.25, 0.0, 0.1657], ["Si", 0.0, 0.75, 0.1657], ["Si", 0.25, 0.5, 0.1657], ["Si", 0.5, 0.25, 0.1657], ["Si", 0.75, 0.0, 0.1657], ["Si", 0.5, 0.75, 0.1657], ["Si", 0.75, 0.5, 0.1657], ["Si", 0.125, 0.125, 0.1243], ["Si", 0.375, 0.375, 0.1243], ["Si", 0.125, 0.625, 0.1243], ["Si", 0.375, 0.875, 0.1243], ["Si", 0.625, 0.125, 0.1243], ["Si", 0.875, 0.375, 0.1243], ["Si", 0.625, 0.625, 0.1243], ["Si", 0.875, 0.875, 0.1243], ["Si", 0.0028, 0.9962, 0.0831], ["Si", 0.2454, 0.2521, 0.0819], ["Si", 0.9987, 0.5001, 0.0805], ["Si", 0.2485, 0.751, 0.0824], ["Si", 0.4994, 0.0019, 0.0814], ["Si", 0.748, 0.2508, 0.0819], ["Si", 0.5017, 0.4972, 0.0833], ["Si", 0.7517, 0.7504, 0.0831], ["Si", 0.1191, 0.3726, 0.0373], ["Si", 0.3697, 0.1262, 0.0402], ["Si", 0.1218, 0.8698, 0.039], ["Si", 0.3774, 0.6251, 0.0437], ["Si", 0.6223, 0.3727, 0.0393], ["Si", 0.8733, 0.1196, 0.0436], ["Si", 0.6308, 0.8773, 0.0415], ["Si", 0.8724, 0.6278, 0.0392], ["Si", 0.0038, 0.2165, 0.9981], ["Si", 0.2261, 0.0184, 0.9989], ["Si", 0.9756, 0.7678, 0.9947], ["Si", 0.2701, 0.4887, 0.0009], ["Si", 0.4696, 0.274, 0.9985], ["Si", 0.7738, 0.9833, 0.9989], ["Si", 0.5198, 0.7353, 0.0033], ["Si", 0.7214, 0.5244, 0.9995], ["O", 0.4768, 0.0251, 0.8247], ["O", 0.915, 0.9277, 0.4536], ["O", 0.0739, 0.4453, 0.7011], ["O", 0.4772, 0.6129, 0.6145], ["O", 0.5178, 0.9437, 0.7446], ["O", 0.6356, 0.9079, 0.5254], ["Ti", 0.3507, 0.5375, 0.5949], ["O", 0.115, 0.1177, 0.989], ["O", 0.2133, 0.5238, 0.6332], ["O", 0.2217, 0.5495, 0.96], ["Sr", 0.4909, 0.5059, 0.8198], ["O", 0.0837, 0.0247, 0.7212], ["O", 0.0366, 0.4427, 0.8564], ["O", 0.3733, 0.4, 0.4169], ["Sr", 0.7141, 0.9409, 0.8225], ["Ti", 0.562, 0.4693, 0.5249], ["Ti", 0.4505, 0.7801, 0.755], ["O", 0.8946, 0.5607, 0.7977], ["Ti", 0.1276, 0.3644, 0.6586], ["O", 0.8857, 0.0083, 0.6519], ["O", 0.9144, 0.0496, 0.89], ["O", 0.4856, 0.2254, 0.9521], ["Sr", 0.9909, 0.9231, 0.5917], ["O", 0.9799, 0.6884, 0.6117], ["O", 0.7702, 0.4697, 0.9558], ["Sr", 0.7908, 0.505, 0.471], ["O", 0.6685, 0.1149, 0.8766], ["Sr", 0.1292, 0.1069, 0.9061], ["O", 0.7267, 0.0537, 0.9576], ["O", 0.0103, 0.4445, 0.4543], ["O", 0.2139, 0.8919, 0.6174], ["O", 0.395, 0.4789, 0.5434], ["Sr", 0.2804, 0.5582, 0.7154], ["O", 0.051, 0.2164, 0.669], ["O", 0.7051, 0.4052, 0.7352], ["O", 0.6678, 0.1437, 0.7875], ["O", 0.4919, 0.4998, 0.4696], ["O", 0.8337, 0.1694, 0.7213], ["O", 0.9165, 0.3079, 0.7883], ["O", 0.4003, 0.8263, 0.8852], ["O", 0.5776, 0.9216, 0.6074], ["Ti", 0.9595, 0.093, 0.6913], ["Ti", 0.632, 0.5414, 0.7154], ["O", 0.319, 0.7798, 0.7928], ["O", 0.544, 0.7896, 0.8123], ["Ti", 0.8796, 0.4357, 0.8301], ["O", 0.0591, 0.4822, 0.5464], ["O", 0.4021, 0.8794, 0.5446], ["Sr", 0.2651, 0.0456, 0.4926], ["Sr", 0.2872, 0.9732, 0.6804], ["O", 0.3281, 0.4373, 0.8701], ["O", 0.4849, 0.4613, 0.6889], ["O", 0.8757, 0.8791, 0.9856], ["O", 0.6735, 0.3437, 0.5091], ["Ti", 0.4062, 0.8657, 0.8342], ["Ti", 0.4955, 0.0982, 0.7646], ["O", 0.4553, 0.9822, 0.4571], ["O", 0.7793, 0.5332, 0.8693], ["O", 0.3634, 0.1662, 0.8841], ["O", 0.0454, 0.2495, 0.5159], ["Ti", 0.4448, 0.2928, 0.6784], ["Ti", 0.5834, 0.4541, 0.6303], ["Ti", 0.0274, 0.328, 0.5689], ["Sr", 0.1391, 0.2609, 0.7512], ["Sr", 0.6828, 0.7252, 0.5819], ["Sr", 0.2445, 0.5127, 0.4884], ["O", 0.4589, 0.8087, 0.967], ["O", 0.5076, 0.1914, 0.7176], ["Sr", 0.5065, 0.7699, 0.4822], ["O", 0.0699, 0.1072, 0.4427], ["O", 0.8624, 0.8284, 0.5399], ["O", 0.2125, 0.3042, 0.9272], ["O", 0.3909, 0.1274, 0.5553], ["O", 0.0066, 0.4319, 0.6191], ["Sr", 0.2607, 0.7553, 0.9376], ["O", 0.2663, 0.98, 0.9532], ["O", 0.1854, 0.237, 0.8284], ["O", 0.3793, 0.3913, 0.9868], ["O", 0.6168, 0.6274, 0.9876], ["O", 0.3422, 0.7809, 0.7141], ["Sr", 0.6707, 0.091, 0.6475], ["Ti", 0.7727, 0.2702, 0.7625], ["Ti", 0.8093, 0.1407, 0.9127], ["O", 0.5663, 0.3666, 0.8836], ["O", 0.4667, 0.2596, 0.8126], ["O", 0.6038, 0.2982, 0.6496], ["Ti", 0.5348, 0.9895, 0.561], ["O", 0.7055, 0.3603, 0.8159], ["Ti", 0.7165, 0.4253, 0.903], ["O", 0.1348, 0.6153, 0.4241], ["O", 0.941, 0.2357, 0.9537], ["O", 0.5087, 0.6157, 0.7501], ["O", 0.8906, 0.8407, 0.793], ["Ti", 0.3641, 0.3109, 0.9119], ["O", 0.6283, 0.6135, 0.4227], ["O", 0.8222, 0.3057, 0.8891], ["O", 0.1725, 0.2629, 0.5943], ["O", 0.2105, 0.2853, 0.4575], ["O", 0.6364, 0.1367, 0.571], ["O", 0.8097, 0.0799, 0.5128], ["Ti", 0.341, 0.2212, 0.5965], ["O", 0.6419, 0.1259, 0.4312], ["Ti", 0.8007, 0.9086, 0.499], ["O", 0.0293, 0.7095, 0.9541], ["Ti", 0.3205, 0.1233, 0.8277], ["O", 0.2405, 0.4564, 0.7879], ["Sr", 0.1177, 0.878, 0.7756], ["O", 0.391, 0.1459, 0.6426], ["O", 0.2393, 0.9843, 0.8384], ["Ti", 0.8826, 0.7004, 0.7649], ["Ti", 0.1957, 0.4045, 0.8367], ["O", 0.4068, 0.3749, 0.615], ["O", 0.7533, 0.6592, 0.7295], ["O", 0.2309, 0.6555, 0.569], ["O", 0.0162, 0.7047, 0.7345], ["Sr", 0.4929, 0.0064, 0.9278], ["Sr", 0.9128, 0.5828, 0.6763], ["O", 0.3237, 0.1094, 0.7683], ["Ti", 0.0852, 0.5784, 0.5944], ["O", 0.8739, 0.2635, 0.5725], ["Sr", 0.0248, 0.4694, 0.9337], ["O", 0.6912, 0.5548, 0.6599], ["O", 0.2775, 0.3232, 0.6892], ["Ti", 0.2558, 0.835, 0.5684], ["O", 0.8509, 0.2685, 0.4485], ["O", 0.7358, 0.7797, 0.4612], ["O", 0.6403, 0.6108, 0.5207], ["O", 0.2936, 0.7401, 0.4617], ["Ti", 0.6095, 0.2391, 0.8395], ["O", 0.1481, 0.9119, 0.5381], ["Ti", 0.0282, 0.2634, 0.4635], ["Ti", 0.7468, 0.2104, 0.5387], ["O", 0.6358, 0.4535, 0.5796]]}, "structure_after_r2scan": {"lattice_angstrom": [[10.88, 0.0, 0.0], [0.0, 10.88, 0.0], [0.0, 0.0, 32.833]], "sites_fractional": [["Si", 0.9947, 0.9978, 0.4191], ["Si", 0.2719, 0.2982, 0.4128], ["Si", 0.0305, 0.5163, 0.4091], ["Si", 0.2429, 0.7221, 0.4159], ["Si", 0.5225, 0.0341, 0.4171], ["Si", 0.7491, 0.2158, 0.4123], ["Si", 0.5042, 0.4953, 0.4179], ["Si", 0.715, 0.7374, 0.4134], ["Si", 0.1259, 0.3756, 0.367], ["Si", 0.3774, 0.1376, 0.3764], ["Si", 0.1316, 0.8764, 0.3791], ["Si", 0.3843, 0.6229, 0.3731], ["Si", 0.6328, 0.3707, 0.3763], ["Si", 0.8774, 0.1075, 0.37], ["Si", 0.6159, 0.8826, 0.3729], ["Si", 0.8741, 0.6321, 0.3758], ["Si", 0.9963, 0.2448, 0.3305], ["Si", 0.2526, 0.0034, 0.3347], ["Si", 0.0045, 0.7552, 0.3339], ["Si", 0.2559, 0.5048, 0.3297], ["Si", 0.5033, 0.2538, 0.3324], ["Si", 0.7463, 0.9941, 0.3297], ["Si", 0.4987, 0.7523, 0.331], ["Si", 0.7523, 0.5004, 0.3333], ["Si", 0.125, 0.125, 0.2899], ["Si", 0.375, 0.375, 0.2899], ["Si", 0.125, 0.625, 0.2899], ["Si", 0.375, 0.875, 0.2899], ["Si", 0.625, 0.125, 0.2899], ["Si", 0.875, 0.375, 0.2899], ["Si", 0.625, 0.625, 0.2899], ["Si", 0.875, 0.875, 0.2899], ["Si", 0.0, 0.0, 0.2485], ["Si", 0.25, 0.25, 0.2485], ["Si", 0.0, 0.5, 0.2485], ["Si", 0.25, 0.75, 0.2485], ["Si", 0.5, 0.0, 0.2485], ["Si", 0.75, 0.25, 0.2485], ["Si", 0.5, 0.5, 0.2485], ["Si", 0.75, 0.75, 0.2485], ["Si", 0.125, 0.375, 0.2071], ["Si", 0.375, 0.125, 0.2071], ["Si", 0.125, 0.875, 0.2071], ["Si", 0.375, 0.625, 0.2071], ["Si", 0.625, 0.375, 0.2071], ["Si", 0.875, 0.125, 0.2071], ["Si", 0.625, 0.875, 0.2071], ["Si", 0.875, 0.625, 0.2071], ["Si", 0.0, 0.25, 0.1657], ["Si", 0.25, 0.0, 0.1657], ["Si", 0.0, 0.75, 0.1657], ["Si", 0.25, 0.5, 0.1657], ["Si", 0.5, 0.25, 0.1657], ["Si", 0.75, 0.0, 0.1657], ["Si", 0.5, 0.75, 0.1657], ["Si", 0.75, 0.5, 0.1657], ["Si", 0.125, 0.125, 0.1243], ["Si", 0.375, 0.375, 0.1243], ["Si", 0.125, 0.625, 0.1243], ["Si", 0.375, 0.875, 0.1243], ["Si", 0.625, 0.125, 0.1243], ["Si", 0.875, 0.375, 0.1243], ["Si", 0.625, 0.625, 0.1243], ["Si", 0.875, 0.875, 0.1243], ["Si", 0.0024, 0.9966, 0.0833], ["Si", 0.2447, 0.2525, 0.0819], ["Si", 0.9989, 0.4999, 0.0809], ["Si", 0.2495, 0.7498, 0.0821], ["Si", 0.4993, 0.0016, 0.0817], ["Si", 0.7474, 0.2508, 0.0822], ["Si", 0.5007, 0.4979, 0.0831], ["Si", 0.7507, 0.7514, 0.0834], ["Si", 0.1171, 0.3722, 0.0369], ["Si", 0.37, 0.1269, 0.0405], ["Si", 0.1219, 0.87, 0.0394], ["Si", 0.3774, 0.6244, 0.0423], ["Si", 0.6221, 0.3732, 0.0392], ["Si", 0.8709, 0.1187, 0.0439], ["Si", 0.6286, 0.8764, 0.0414], ["Si", 0.8726, 0.6282, 0.0402], ["Si", 0.0018, 0.215, 0.9987], ["Si", 0.2249, 0.0202, 0.9999], ["Si", 0.9747, 0.7677, 0.996], ["Si", 0.2687, 0.4863, 0.0003], ["Si", 0.4703, 0.2732, 0.9989], ["Si", 0.7737, 0.9804, 0.9997], ["Si", 0.5224, 0.7338, 0.002], ["Si", 0.7233, 0.5254, 0.0009], ["O", 0.4743, 0.0226, 0.8284], ["O", 0.925, 0.9251, 0.4549], ["O", 0.0829, 0.4588, 0.7031], ["O", 0.4795, 0.6132, 0.616], ["O", 0.523, 0.9505, 0.7493], ["O", 0.6395, 0.9105, 0.526], ["Ti", 0.3558, 0.539, 0.594], ["O", 0.1123, 0.1165, 0.9881], ["O", 0.2188, 0.5227, 0.6331], ["O", 0.2216, 0.546, 0.9588], ["Sr", 0.4889, 0.5139, 0.8227], ["O", 0.0861, 0.0319, 0.7241], ["O", 0.0398, 0.448, 0.857], ["O", 0.3676, 0.4098, 0.4208], ["Sr", 0.7038, 0.9435, 0.8258], ["Ti", 0.5702, 0.4692, 0.5249], ["Ti", 0.456, 0.7856, 0.7558], ["O", 0.8976, 0.5664, 0.7974], ["Ti", 0.1316, 0.373, 0.6613], ["O", 0.8946, 0.0134, 0.6535], ["O", 0.9129, 0.0503, 0.8909], ["O", 0.489, 0.2238, 0.9524], ["Sr", 0.9929, 0.9261, 0.5914], ["O", 0.9826, 0.6902, 0.6121], ["O", 0.7783, 0.4703, 0.9576], ["Sr", 0.777, 0.4888, 0.4643], ["O", 0.6679, 0.12, 0.8784], ["Sr", 0.1286, 0.1032, 0.9075], ["O", 0.7261, 0.0501, 0.958], ["O", 0.0048, 0.4453, 0.4533], ["O", 0.2158, 0.8989, 0.6185], ["O", 0.4018, 0.4916, 0.5414], ["Sr", 0.2938, 0.5631, 0.7165], ["O", 0.0522, 0.2271, 0.6735], ["O", 0.7103, 0.4093, 0.7361], ["O", 0.6728, 0.1494, 0.7909], ["O", 0.5241, 0.473, 0.4683], ["O", 0.8338, 0.1705, 0.723], ["O", 0.9216, 0.3115, 0.7889], ["O", 0.3791, 0.8179, 0.884], ["O", 0.5909, 0.919, 0.6084], ["Ti", 0.9625, 0.0994, 0.6938], ["Ti", 0.6342, 0.544, 0.7168], ["O", 0.3129, 0.7933, 0.7883], ["O", 0.5337, 0.7847, 0.8145], ["Ti", 0.8837, 0.4417, 0.8304], ["O", 0.0684, 0.4813, 0.5484], ["O", 0.4077, 0.8796, 0.5472], ["Sr", 0.2666, 0.0497, 0.4923], ["Sr", 0.2889, 0.9734, 0.6822], ["O", 0.3303, 0.4372, 0.874], ["O", 0.4898, 0.4629, 0.6895], ["O", 0.875, 0.8777, 0.9851], ["O", 0.6897, 0.3412, 0.5141], ["Ti", 0.3939, 0.8665, 0.8345], ["Ti", 0.4988, 0.107, 0.7682], ["O", 0.4529, 0.9832, 0.4568], ["O", 0.7921, 0.5377, 0.8712], ["O", 0.3574, 0.1706, 0.8874], ["O", 0.0367, 0.2567, 0.5166], ["Ti", 0.4513, 0.2928, 0.68], ["Ti", 0.587, 0.4578, 0.6311], ["Ti", 0.0316, 0.3253, 0.571], ["Sr", 0.1455, 0.2665, 0.7532], ["Sr", 0.6929, 0.7219, 0.5807], ["Sr", 0.2333, 0.5166, 0.4896], ["O", 0.4656, 0.806, 0.9643], ["O", 0.5144, 0.1974, 0.7205], ["Sr", 0.5079, 0.7752, 0.4832], ["O", 0.0698, 0.1099, 0.4425], ["O", 0.8655, 0.8289, 0.5393], ["O", 0.1997, 0.3047, 0.9277], ["O", 0.396, 0.1279, 0.5572], ["O", 0.0106, 0.4337, 0.6208], ["Sr", 0.2578, 0.7561, 0.9421], ["O", 0.2683, 0.9813, 0.9544], ["O", 0.1875, 0.2417, 0.8294], ["O", 0.3745, 0.3857, 0.9835], ["O", 0.6198, 0.6261, 0.9862], ["O", 0.365, 0.7818, 0.7107], ["Sr", 0.6786, 0.0919, 0.6486], ["Ti", 0.7757, 0.2745, 0.7647], ["Ti", 0.8118, 0.1421, 0.9154], ["O", 0.5752, 0.3788, 0.8835], ["O", 0.4733, 0.2573, 0.8163], ["O", 0.6032, 0.2981, 0.6495], ["Ti", 0.5428, 0.9882, 0.5627], ["O", 0.7122, 0.3693, 0.8159], ["Ti", 0.724, 0.4312, 0.9047], ["O", 0.1341, 0.6158, 0.4243], ["O", 0.9358, 0.2325, 0.9541], ["O", 0.5107, 0.6153, 0.7519], ["O", 0.8795, 0.8463, 0.795], ["Ti", 0.3541, 0.3163, 0.9172], ["O", 0.6218, 0.6205, 0.4228], ["O", 0.82, 0.3065, 0.8888], ["O", 0.175, 0.2581, 0.5948], ["O", 0.2078, 0.2872, 0.4587], ["O", 0.6435, 0.1354, 0.5731], ["O", 0.8177, 0.0799, 0.5136], ["Ti", 0.3441, 0.2193, 0.5982], ["O", 0.6405, 0.124, 0.4305], ["Ti", 0.8059, 0.9106, 0.4982], ["O", 0.0281, 0.7078, 0.9553], ["Ti", 0.3246, 0.1288, 0.8316], ["O", 0.2501, 0.4625, 0.7917], ["Sr", 0.1045, 0.8911, 0.7806], ["O", 0.3951, 0.1467, 0.645], ["O", 0.2369, 0.9895, 0.839], ["Ti", 0.8777, 0.7076, 0.766], ["Ti", 0.1992, 0.407, 0.8396], ["O", 0.4096, 0.375, 0.6127], ["O", 0.7518, 0.6676, 0.7297], ["O", 0.2341, 0.6603, 0.5708], ["O", 0.0106, 0.7198, 0.736], ["Sr", 0.4901, 0.007, 0.9288], ["Sr", 0.9167, 0.5927, 0.6779], ["O", 0.3295, 0.1199, 0.7711], ["Ti", 0.089, 0.5783, 0.5954], ["O", 0.8825, 0.2528, 0.5783], ["Sr", 0.022, 0.4768, 0.9356], ["O", 0.6958, 0.5547, 0.6615], ["O", 0.283, 0.328, 0.6899], ["Ti", 0.2599, 0.8385, 0.5701], ["O", 0.8488, 0.2653, 0.4468], ["O", 0.7301, 0.7937, 0.4593], ["O", 0.6441, 0.6122, 0.5194], ["O", 0.2986, 0.733, 0.4614], ["Ti", 0.6189, 0.2485, 0.8432], ["O", 0.154, 0.914, 0.5388], ["Ti", 0.0244, 0.2653, 0.4633], ["Ti", 0.7579, 0.2077, 0.5419], ["O", 0.6425, 0.4634, 0.5811]]}, "definitions": "The barrier for holes is the channel's valence edge less the insulator's, and that for electrons is the insulator's conduction edge less the channel's. By our own rule, the glass's valence edge passes over one filled level for every 20 anions, which in oxides usually puts it 0.2 to 0.7 eV under the highest, and with nitrogen can put it further. Its conduction edge passes over up to as many empty levels that are spread over fewer than ten atoms.", "run_times": ["r²SCAN and HSE06 on the channel's crystal in our DFT code (8 atoms): 26 s on 16 vCPUs (Intel Xeon).", "melt, quench and vibrations of the glass with PET-MAD, 6 runs (104 atoms): 2,027 to 2,237 s each on 4 vCPUs (AMD EPYC).", "r²SCAN relaxation of the glass in our DFT code, 6 runs (104 atoms): 113 to 345 s each on 16 vCPUs (AMD EPYC).", "levels of the glass in our DFT code, once with HSE06 and twice with dielectric-dependent PBE0, 6 runs (104 atoms): 245 to 674 s each on 16 vCPUs (AMD EPYC, Intel Xeon).", "melt and quench of the insulator on the channel with PET-MAD, 10 runs (221 atoms): 773 to 1,249 s each on 16 vCPUs (AMD EPYC, Intel Xeon).", "r²SCAN relaxation of the stack in our DFT code, 10 runs (221 atoms): 210 to 404 s each on 16 vCPUs (AMD EPYC, Intel Xeon)."]}